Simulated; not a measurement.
{"material": "amorphous Al₅₄Y₂₄Si₂₂ oxide", "nominal_atomic_percent": {"Al": 20.69, "O": 61.69, "Si": 8.43, "Y": 9.2}, "how_its_cells_were_made": "The learned potential PET-MAD-S 1.6 cooled 6 melts of about 100 atoms (starting temperature 4000 to 4400 K) at 88 to 96 K/ps, with its pressure corrected to DFT's, to 45% of their starting temperature, and then to 300 K in a few ps. VASP, in r²SCAN+rVV10 without spin, then relaxed each glass's atoms and volume at 0 K. Springs kept the hot anions from pairing. So fast a quench leaves more disorder than a real glass has, and the composition may really crystallise or unmix.", "cell": "Number 2 of 6. One cell's values scatter about the glass's.", "atoms_in_the_cell": {"Al": 21, "O": 63, "Si": 9, "Y": 9}, "structure": {"method": "A learned potential's quench, last relaxed in r²SCAN+rVV10 by our DFT code.", "cubic_cell_side_angstrom": 10.885, "positions_angstrom": {"Al": [[1.7, 8.41, 4.13], [5.8, 8.81, 10.87], [3.45, 10.38, 2.19], [3.52, 7.68, 1.66], [4.65, 7.58, 8.24], [4.54, 2.3, 8.53], [8.16, 3.56, 6.38], [1.1, 0.42, 3.9], [8.06, 6.96, 1.48], [5.93, 10.56, 8.93], [9.63, 4.18, 1.04], [9.98, 1.48, 5.65], [2.76, 5.5, 6.12], [0.68, 4.02, 9.86], [4.94, 3.85, 5.21], [5.24, 1.65, 3.29], [0.25, 4.04, 7.18], [0.87, 0.87, 0.82], [10.43, 6.87, 8.38], [7.72, 0.07, 3.83], [8.4, 0.14, 7.57]], "O": [[1.06, 5.02, 5.99], [3.54, 6.09, 7.64], [2.7, 10.47, 6.44], [4.57, 6.38, 9.79], [8.02, 0.28, 2.1], [5.29, 1.15, 9.61], [6.62, 0.05, 7.32], [9.72, 3.38, 10.18], [1.31, 2.14, 10.57], [8.01, 3.81, 8.14], [8.68, 6.7, 8.61], [4.88, 4.0, 8.9], [2.96, 8.76, 2.97], [9.92, 0.05, 6.71], [4.5, 6.41, 2.24], [9.83, 5.12, 2.71], [9.45, 7.92, 1.05], [9.93, 3.15, 6.3], [0.32, 1.21, 2.5], [6.37, 7.02, 8.1], [3.55, 3.92, 6.28], [5.62, 7.65, 4.32], [0.99, 0.01, 9.02], [10.53, 7.44, 6.72], [2.12, 7.46, 0.64], [8.1, 5.26, 0.88], [0.03, 8.29, 9.37], [6.25, 0.78, 4.62], [9.09, 2.67, 1.84], [4.93, 1.66, 6.9], [2.39, 4.55, 9.6], [8.26, 9.2, 8.14], [0.06, 5.19, 8.52], [7.83, 7.46, 5.98], [6.85, 7.47, 0.3], [0.59, 9.74, 4.46], [5.71, 5.04, 4.16], [2.16, 10.6, 0.91], [4.78, 8.55, 6.7], [4.93, 0.51, 2.02], [8.53, 1.19, 9.03], [0.66, 2.76, 8.3], [7.17, 3.12, 10.38], [0.33, 4.8, 0.52], [8.07, 1.59, 6.33], [0.82, 1.52, 5.24], [4.21, 2.6, 4.25], [8.41, 4.79, 5.17], [5.05, 9.06, 9.27], [2.8, 0.45, 3.59], [4.38, 9.05, 0.96], [6.94, 10.17, 10.48], [9.23, 1.04, 4.01], [2.25, 8.08, 5.76], [2.91, 1.74, 8.35], [6.4, 2.67, 2.49], [10.04, 0.31, 0.68], [7.84, 6.9, 3.27], [0.73, 7.1, 3.59], [3.44, 6.08, 4.64], [6.45, 3.14, 5.82], [2.73, 8.54, 8.16], [7.71, 9.33, 4.27]], "Si": [[3.27, 8.99, 6.65], [4.78, 6.34, 3.83], [7.78, 7.67, 7.62], [9.5, 1.14, 2.2], [1.48, 1.55, 9.03], [8.42, 2.8, 9.38], [6.39, 1.42, 6.2], [3.72, 5.18, 9.04], [7.21, 7.85, 4.49]], "Y": [[6.55, 1.38, 0.67], [2.09, 9.1, 10.09], [7.68, 4.35, 3.18], [9.16, 9.44, 10.42], [10.22, 6.03, 4.86], [2.94, 1.68, 5.8], [6.8, 5.42, 9.76], [0.55, 9.43, 6.9], [0.32, 6.66, 1.55]]}}, "density": {"method": "The volume that VASP's r²SCAN+rVV10 gave after the learned potential's quench.", "known_error": "It was 4% from the measured density (root mean square) in 45 oxide glasses and dense films.", "g_per_cm3": 3.38}, "thermal_conductivity": {"method": "Calculated by the harmonic theory of Allen and Feldman, in r²SCAN+rVV10 without spin, by our plane-wave PAW DFT code. That relaxed the cell's atoms again at its volume, to 0.003 eV/Å, and found its force constants by perturbation theory, at 500 eV and Γ. They were interpolated to 4×4×4 wavevectors, with the long-ranged forces of the Born charges. A mode's diffusivity sums its couplings to the others by the heat flux, and we gave that sum's delta function a Gaussian's standard deviation of 1.4 meV, which is four spacings of the lower half of the modes. The modes have Bose–Einstein statistics, and the structure is frozen at every temperature. Anharmonicity, the long free paths of sound waves, any electrons' heat and a film's interfaces are left out.", "known_error": "It usually reads low, and it failed its check on films. For about 55 bulk oxide glasses at room temperature, it gave a median 0.8 of the measured value, and 0.65 to 1.1 for eight in ten. About a quarter of those were measured as diffusivities, which we multiplied by our own heat capacities. For 19 oxide and nitride films the median was 0.8 too, but that range was 0.5 to 1.6, and it predicted the changes between one laboratory's films no better than assuming none. In–Zn and In–Ga–Zn oxides read 0.45 to 0.75, and no oxide of Hf or Zr could be checked. Other temperatures are nearly unchecked, and the cold values can be much lower still, as Si₃N₄'s was at 100 K.", "at_300_k_w_per_m_k": 1.01, "along_x_y_and_z_at_300_k_w_per_m_k": [1.02, 0.987, 1.02], "by_temperature_w_per_m_k": {"100 K": 0.466, "150 K": 0.671, "200 K": 0.82, "250 K": 0.929, "300 K": 1.01, "400 K": 1.11, "500 K": 1.17, "600 K": 1.21}}, "dielectric_response": {"method": "Perturbation theory in r²SCAN+rVV10 by our DFT code, on a shifted 2×2×2 mesh, with the ions' part from the harmonic modes at Γ. One soft mode can dominate that part in a cell.", "known_error": "These weren't themselves checked against measurements. In 356 oxide cells both constants were a median 2% above those of a method in VASP, whose static constant erred by about 25% against measured oxides. That one was 1.6 to 1.8 times too high for five of nine films with much La or Zr, and only 0.4 to 0.6 of the four highest measured constants, those of Nb₂O₅, SrTa₂O₆, LaLuO₃ and a bismuth borate.", "electronic_dielectric_constant": 2.84, "static_dielectric_constant": 9.7, "mean_born_charges_e": {"Al": 2.72, "O": -1.88, "Si": 3.18, "Y": 3.61}}, "run_times": ["r²SCAN+rVV10 relaxation, perturbation theory with a field and Allen–Feldman sums in our DFT code (102 atoms): 435 s on 16 vCPUs (AMD EPYC)."]}